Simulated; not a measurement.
{"formula": "Ti3Rh5", "space_group": "Pbam", "property": "pair of antisites", "of": {"defect": "Rh and Ti on each other's sites", "charge": 0}, "method": {"name": "r²SCAN supercell, relaxed in a fixed cell", "program": "dft", "known_error": "It wasn't checked against measurement; in seven tests a larger cell changed it by up to 0.34 eV, and may change it by more where the two atoms aren't neighbours or leave their sites."}, "notes": ["Two nearby atoms of unlike elements, from among Rh and Ti, were exchanged in a supercell of 64 atoms that repeats every 9.8 Å, and all atoms were relaxed in the fixed cell.", "An element's sites are numbered in the order in which the structure lists them."], "caution": "The crystal's structure or ground state is in some doubt; see the notes after the results.", "structure": {"cell": {"a": 5.372, "b": 10.419, "c": 4.101}, "sites": [["Ti", "2a", 0, 0, 0], ["Ti", "4h", 0.1595, 0.3562, 0.5], ["Rh", "2c", 0, 0.5, 0], ["Rh", "4g", 0.1065, 0.7649, 0], ["Rh", "4h", 0.1862, 0.107, 0.5]], "relaxed_in": "r²SCAN", "starting_structure": "a measured one from the Crystallography Open Database"}, "values": {"energy_to_exchange_two_nearby_atoms_eV": 1.95}, "ground_state": {"method": "r²SCAN", "program": "dft", "energy_above_hull_meV_per_atom": 0, "magnetic_order": "none"}, "notes_on_the_results": {"notes": ["The cheapest pair is Rh2–Ti1 (2.52 Å), whose exchange takes 1.95 eV.", "The mean distance to the atoms that were nearest to each site goes from 2.67 to 2.71 Å with Ti on Rh2's site (3 Rh and 4 Ti, which end at 2.31 to 2.90 Å) and from 2.57 to 2.65 Å with Rh on Ti1's site (7 Rh and 1 Ti, which end at 2.31 to 2.90 Å).", "A learned potential (PET-OMat) gave DFT its first guesses, and found no other low minimum by pushing the atoms around this pair, leaving aside any in which it goes back. Also relaxed: Rh2–Ti2 (2.80 Å), 0.24 eV higher; Rh2–Ti2 (2.59 Å), 0.26 eV higher; Rh1–Ti1 (2.69 Å), 0.51 eV higher; Rh1–Ti2 (2.68 Å), 0.89 eV higher; Rh3–Ti1 (2.54 Å), 0.99 eV higher. Further pairs were relaxed only with that potential, which puts Rh3–Ti2 (2.57 Å), Rh3–Ti2 (2.60 Å), Rh3–Ti2 (2.74 Å) and Rh3–Ti2 (2.86 Å) higher, though it can misrank them.", "The remaining notes are on the crystal's structure and ground state.", "Learned potentials relaxed some other structures of this formula and put them higher, and DFT didn't calculate them, so one may still be lower."]}, "run_times": {"this_property": ["The learned potential PET-OMat, relaxations of a supercell with an antisite pair (64 atoms, 10 defect positions): 28 s on 16 vCPUs (AMD EPYC).", "r²SCAN relaxation in a fixed cell, 7 runs (64 atoms, 16 k-points): from 67 s (6 steps) to 2.0 min (7 steps) on 16 vCPUs (AMD EPYC), summing to 9.8 min.", "r²SCAN single point, 14 runs: from 19 s (16 atoms, 720 k-points) to 6.0 min (64 atoms, 180 k-points) on 16 vCPUs (AMD EPYC), summing to 29 min.", "r²SCAN single point (16 atoms, 64 k-points): 16 s on 4 vCPUs (AMD EPYC).", "Together these used 10 vCPU-hours.", "Its runs, timed or not, include those on the perfect crystal."]}}